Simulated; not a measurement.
{"formula": "Mg3ZrAg4", "space_group": "P4/mmm", "property": "relaxed structure and formation energy", "method": {"name": "r²SCAN", "program": "dft", "known_error": "On alloys and other crystals with few anions or none in our tests, it missed measured formation enthalpies by 0.05 eV per atom and volumes by 1.5% on average. Its competing phases and elements may have used any of our builds. Put on one zero, their energies agreed within 0.13 meV per atom in nine of ten, but about one magnetic run in fifty ended in another state."}, "notes": ["A learned potential took the relaxation's first steps, and DFT finished it. No distortion of lower symmetry was looked for, except any that an order of spins or orbitals brings, so the crystal may be unstable against one.", "The hull is built from a list of measured and predicted phases of these elements, in the same method. Most of those were relaxed by a learned potential and then loosely by DFT, which in a few left the potential's cell as it was.", "In our tests the cohesive energies of 22 transition metals missed by 0.4 eV per atom on average, and a compound carries its elements' errors in proportion.", "The states at the Fermi level are averaged over about 0.1 eV.", "A label such as Mg1 counts that element's sites, in the structure's order.", "The formation energy is relative to hcp Mg, ω-Zr (lower in r²SCAN than its usual form) and fcc Ag.", "Our list of phases has no other structure of this formula, so none was compared.", "r²SCAN can give a metal moments that are too large, or that the real one lacks, and can choose the wrong order."], "caution": "Some of these results are doubtful; see the notes after them.", "structure": {"cell": {"a": 3.241, "c": 14.111}, "sites": [["Mg", "1a", 0, 0, 0], ["Mg", "2g", 0, 0, 0.2425], ["Zr", "1b", 0, 0, 0.5], ["Ag", "2h", 0.5, 0.5, 0.1199], ["Ag", "2h", 0.5, 0.5, 0.3619]], "relaxed_in": "r²SCAN", "before_relaxation": {"source": "a calculated one from the Alexandria database", "space_group": "P4/mmm", "cell": {"a": 3.315, "c": 13.812}, "sites": [["Mg", "1a", 0, 0, 0], ["Mg", "2g", 0, 0, 0.2438], ["Zr", "1b", 0, 0, 0.5], ["Ag", "2h", 0.5, 0.5, 0.1201], ["Ag", "2h", 0.5, 0.5, 0.3623]]}}, "values": {"formation_energy_eV_per_atom": -0.16, "energy_above_hull_meV_per_atom": 29, "cohesive_energy_eV_per_atom": 2.95, "band_gap_eV": 0.0, "states_at_fermi_level_per_eV_per_atom": 0.39, "unenhanced_sommerfeld_coefficient_mJ_per_K2_per_mol_of_atoms": 0.93, "density_g_per_cm3": 6.67, "volume_Å3_per_atom": 18.53, "magnetic_order": "ferromagnetic", "kind_of_order_is_decided_in_this_method": false, "net_moment_μB_per_formula_unit": 0.78, "dimensions_of_bonding": 3, "is_polar": false, "nearest_neighbours_Å": {"Mg–Ag": 2.84, "Zr–Ag": 3.01}, "neighbours": {"Mg1": "8 Ag at 2.85 Å and 4 Mg at 3.24 Å", "Mg2": "8 Ag (4 at 2.84 and 4 at 2.87 Å) and 4 Mg at 3.24 Å", "Zr": "8 Ag at 3.01 Å and 4 Zr at 3.24 Å", "Ag1": "8 Mg (4 at 2.85 and 4 at 2.87 Å) and 4 Ag at 3.24 Å", "Ag2": "4 Mg at 2.84 Å, 4 Zr at 3.01 Å and 4 Ag at 3.24 Å"}, "shortest_distances_of_other_pairs_Å": {"Mg–Zr": 3.63}, "lowest_mixture_of_other_formulas": [{"formula": "MgAg", "space_group": "Pm-3m", "share_of_atoms": 0.75, "formation_energy_eV_per_atom": -0.211, "structure_is_from": "the Materials Project"}, {"formula": "ZrAg", "space_group": "P4/nmm", "share_of_atoms": 0.25, "formation_energy_eV_per_atom": -0.123, "structure_is_from": "the Materials Project"}], "energy_above_that_mixture_meV_per_atom": 29}, "notes_on_the_results": {"notes": ["The magnetic order is undecided, since the lowest states are too close to rank with confidence."]}, "run_times": {"relaxation_and_ground_state": ["The learned potential PET-MAD, first guess at the structure, which DFT may not use (8 atoms): 14 s on 4 vCPUs (AMD EPYC).", "r²SCAN single point, 6 runs: from 9 s (8 atoms, 256 k-points, light settings) to 41 s (8 atoms, 576 k-points, spin-polarised) on 4 vCPUs (AMD EPYC), summing to 2.4 min.", "r²SCAN single point, 6 runs (spin-polarised): from 22 s (16 atoms, 128 k-points, light settings) to 62 s (32 atoms, 144 k-points) on 16 vCPUs, summing to 4.0 min.", "r²SCAN relaxation, 5 runs (spin-polarised): from 11 s (8 atoms, 256 k-points, 4 steps) to 2.0 min (32 atoms, 144 k-points, 5 steps) on 16 vCPUs (AMD EPYC), summing to 4.1 min.", "r²SCAN single point, 2 runs (16 atoms, 128 k-points, spin-polarised, light settings): 45 to 53 s each on 4 vCPUs (AMD EPYC).", "r²SCAN single point (16 atoms, 128 k-points, spin-polarised, light settings): 62 s on 16 vCPUs (AMD EPYC).", "r²SCAN single point with band energies (8 atoms, 576 k-points, bands at 162 k-points, spin-polarised): 18 s on 16 vCPUs (AMD EPYC).", "Together these used 2.8 vCPU-hours."]}}